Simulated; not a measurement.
{"material": "amorphous Ta₇₅Zr₂₅ oxide", "family": "optical oxide films and glasses", "design": {"base": "Ta", "second": "Zr", "second_percent": 25, "third": null, "third_percent": 0, "fourth": null, "fourth_percent": 0}, "nominal_atomic_percent": {"O": 70.37, "Ta": 22.22, "Zr": 7.41}, "method": "The learned potential PET-MAD-S 1.6 cooled 6 melts of about 99 atoms (starting temperature 4000 to 4400 K) at 88 to 97 K/ps, with its pressure corrected to DFT's, to 45% of their starting temperature, and then to 300 K in a few ps. r²SCAN+rVV10 then relaxed each glass's atoms and volume at 0 K. Springs kept the hot anions from pairing. So fast a quench leaves more disorder than a real glass has, and the composition may really crystallise or unmix. VASP then calculated the cells in r²SCAN+rVV10 at one k-point, without spin. A cell counts as relaxed if no force is over 0.15 eV/Å. A learned potential proposes how the ions follow a strain or a field, and directions in which it slides are pinned. That can leave one cell's modulus a fifth too high. The moduli are Voigt's averages, an upper bound. Neighbours are counted within 1.32 times the cation's usual distance to its three nearest anions, and their means are over the cations. The mean bond length averages each kind of bond's median. The formation energy is from the elements' crystals and molecules, whose runs had their own cutoff and k-meshes, with no correction. The electrons' responses are plain r²SCAN's. The spectrum is of independent electrons on a finer mesh, with the empty bands raised by HSE06's shift. Tauc's line is fitted where α is 30,000 to 200,000 per cm, and no gap is given where it ends well below the cells' lowest transitions. The index is at 633 nm, from ε∞ in a finite field, with that spectrum's dispersion.", "check_against_measurements": {"summary": "Against measurements on dense films and bulk glasses of oxides and oxynitrides, this method's mean error, and its root-mean-square error in a change, were: density 1% low and 5% (45 cases); Young's modulus 18% low and 21% (29 cases); index 1% high and 3% (34 cases); dielectric constant κ 3% low and 37% (76 cases); Tauc gap 13% low and 23% (31 cases, and 1 with no value). Over amorphous materials of all sorts, they were 1% high and 2% for 50 bond lengths, and 1% high and 13% for 53 coordination numbers. No formation energy or thermal conductivity was compared.", "properties": {"density": {"bar": "met", "least_change_taken_as_resolved": "12%"}, "Young's modulus": {"bar": "missed, with an error in a change of 21% (23% among films), against a bar of 11% and 64% for predicting no change", "least_change_taken_as_resolved": "26%"}, "refractive index": {"bar": "missed, with an error in a change of 4.1% among films, against a bar of 3.5% and 19% for predicting no change", "least_change_taken_as_resolved": "7%"}, "dielectric constant κ": {"bar": "missed, with an error in a change of 37% (45% among films), against a bar of 15% and 90% for predicting no change", "least_change_taken_as_resolved": "57%"}, "Tauc gap": {"bar": "missed, with an error in a change of 23%, against a bar of 9% and 39% for predicting no change", "least_change_taken_as_resolved": "26%"}, "mean bond length": {"bar": "missed, with an error in a change of 2.7% among films, against a bar of 2% and 22% for predicting no change", "least_change_taken_as_resolved": "4%"}, "mean coordination number": {"bar": "missed, with an error in a change of 13% (15% among films), against a bar of 10% and 69% for predicting no change", "least_change_taken_as_resolved": "17%"}}}, "density_g_per_cm3": {"mean": 7.118, "standard_error": 0.096, "cells": 6}, "youngs_modulus_gpa": {"mean": 93.5, "standard_error": 6.699, "cells": 6}, "refractive_index": {"mean": 2.132, "standard_error": 0.02, "cells": 4}, "static_dielectric_constant": {"mean": 20.676, "standard_error": 1.254, "cells": 4}, "tauc_gap_ev": {"mean": 4.649, "standard_error": 0.063, "cells": 4}, "mean_coordination": {"mean": 5.847, "standard_error": 0.063, "cells": 6}, "mean_bond_length_angstrom": {"mean": 2.008, "standard_error": 0.002, "cells": 6}, "formation_energy_ev_per_atom": {"mean": -3.158, "standard_error": 0.008, "cells": 6}, "reuss_lower_bound_on_youngs_modulus_gpa": 67.825, "neighbours": {"O": {"Ta": {"number": 1.801, "median_distance_angstrom": 1.961}, "Zr": {"number": 0.66, "median_distance_angstrom": 2.134}}, "Ta": {"O": {"number": 5.705, "median_distance_angstrom": 1.961}}, "Zr": {"O": {"number": 6.273, "median_distance_angstrom": 2.134}}}, "spectrum": {"note": "Near and below the gap it includes the defect states that so fast a quench leaves.", "photon_energy_ev": [3.6, 4.1, 4.6, 5.1, 5.6, 6.1, 6.6, 7.1, 7.6], "epsilon_2": [0.0, 0.0, 0.043, 0.499, 2.072, 4.332, 5.512, 5.796, 5.49]}, "notes_on_the_results": {"remarks": ["HSE06's highest filled and lowest empty levels at Γ, which may be a defect's, lie 4.40, 4.56, 4.77, 4.84 eV apart in the cells. It puts the six levels on each side of the gap 1.06 eV further apart, on average, than r²SCAN does.", "Tauc's line is fitted to the cells' mean r²SCAN spectrum of independent electrons, raised by that much, where α is 30,000 to 200,000 cm⁻¹. α first reaches 10,000 cm⁻¹ at 4.80 eV and 100,000 cm⁻¹ at 5.35 eV.", "The cells' own indices are 2.165, 2.154, 2.134, 2.075, and those cells' mean density is 7.213 g/cm³."]}, "run_times": ["melt and quench on the learned potential PET-MAD-S 1.6 (with VASP's single points, to correct its pressure), 6 runs (98 to 101 atoms): 5,448 to 6,716 s each on 4 vCPUs (AMD EPYC, Intel Xeon).", "r²SCAN+rVV10 relaxation in VASP, 6 runs (98 to 101 atoms): 386 to 1,982 s each on 16 vCPUs (AMD EPYC, Intel Xeon).", "r²SCAN response to a field in VASP, 4 runs (98 to 101 atoms): 2,167 to 2,618 s each on 16 vCPUs (AMD EPYC).", "r²SCAN+rVV10 force constants in VASP, 4 runs (98 to 101 atoms): 397 to 826 s each on 16 vCPUs (AMD EPYC, Intel Xeon).", "r²SCAN+rVV10 elastic constants in VASP, 6 runs (98 to 101 atoms): 994 to 1,693 s each on 16 vCPUs (AMD EPYC, Intel Xeon).", "HSE06 levels in VASP, 4 runs (98 to 101 atoms): 252 to 282 s each on 16 vCPUs (AMD EPYC).", "r²SCAN optical spectrum in VASP, 4 runs (98 to 101 atoms): 648 to 1,214 s each on 16 vCPUs (AMD EPYC, Intel Xeon).", "r²SCAN response to a field in VASP (again, by damped steps, as the Born charges had missed their sum rule) (98 atoms): 3,393 s on 16 vCPUs (AMD EPYC)."]}